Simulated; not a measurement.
{"formula": "C25H31O2Rh", "space_group": "P1", "property": "band gap", "method": {"name": "HSE06, without phonons or spin–orbit coupling, but for the values that name the coupling", "program": "dft", "known_error": ""}, "notes": ["If this gap lies between the filled and the empty d levels of Rh, excitations within that shell can absorb light far below it.", "Coordinates of k are in the reciprocal axes of the conventional cell."], "values": {"band_gap_eV": 3.49, "gap_type": "direct", "valence_top_at": "Γ", "conduction_bottom_at": "Γ", "least_direct_gap_eV": 3.49, "band_gap_with_spin_orbit_eV": 3.48}, "structure": {"cell": {"a": 6.205, "b": 8.365, "c": 10.034, "alpha": 72.69, "beta": 84.49, "gamma": 89.39}, "sites": [["Rh", "1a", -0.0039, -0.0017, 0.0025], ["H", "1a", 0.05, 0.0491, 0.3679], ["H", "1a", 0.1211, 0.2738, 0.1675], ["H", "1a", 0.0928, 0.7173, 0.7012], ["H", "1a", 0.1394, 0.8495, 0.2479], ["H", "1a", 0.2096, 0.6689, 0.5506], ["H", "1a", 0.1906, 0.5138, 0.7143], ["H", "1a", 0.2286, 0.5934, 0.219], ["H", "1a", 0.2712, 0.4767, 0.966], ["H", "1a", 0.3865, 0.0672, 0.0847], ["H", "1a", 0.4761, 0.5323, 0.0547], ["H", "1a", 0.4701, 0.9505, 0.5225], ["H", "1a", 0.56, 0.2092, 0.5067], ["H", "1a", 0.5092, 0.7969, 0.13], ["H", "1a", 0.5455, 0.4317, 0.9259], ["H", "1a", 0.5307, 0.1157, 0.2099], ["H", "1a", 0.5631, 0.4372, 0.2856], ["H", "1a", 0.5182, 0.818, 0.2979], ["H", "1a", 0.5747, 0.4667, 0.6706], ["H", "1a", 0.6033, 0.6311, 0.5128], ["H", "1a", 0.6679, 0.1803, 0.9066], ["H", "1a", 0.7113, 0.8307, 0.914], ["H", "1a", 0.7378, 0.0357, 0.692], ["H", "1a", 0.7779, 0.6222, 0.6436], ["H", "1a", 0.8191, 0.6817, 0.8361], ["H", "1a", 0.8402, 0.8867, 0.6113], ["H", "1a", 0.7758, 0.0317, 0.3464], ["H", "1a", 0.8545, 0.3172, 0.216], ["H", "1a", 0.8677, 0.7049, 0.1696], ["H", "1a", 0.8913, 0.299, 0.6059], ["H", "1a", 0.8933, 0.5262, 0.3825], ["H", "1a", 0.9754, 0.3221, 0.9488], ["C", "1a", 0.0361, 0.3271, 0.5331], ["C", "1a", 0.0384, 0.455, 0.4083], ["C", "1a", 0.2064, 0.1018, 0.7073], ["C", "1a", 0.2214, 0.2334, 0.5694], ["C", "1a", 0.2209, 0.6476, 0.6627], ["C", "1a", 0.2273, 0.4943, 0.3176], ["C", "1a", 0.3115, 0.8249, 0.8616], ["C", "1a", 0.3216, 0.9535, 0.7319], ["C", "1a", 0.4116, 0.2746, 0.4787], ["C", "1a", 0.4138, 0.4049, 0.3542], ["C", "1a", 0.4379, 0.5235, 0.9531], ["C", "1a", 0.4439, 0.7009, 0.687], ["C", "1a", 0.4676, 0.6909, 0.8428], ["C", "1a", 0.4837, 0.8937, 0.6343], ["C", "1a", 0.5439, 0.0535, 0.1277], ["C", "1a", 0.5898, 0.8661, 0.1885], ["C", "1a", 0.6117, 0.6007, 0.626], ["C", "1a", 0.6945, 0.7764, 0.8288], ["C", "1a", 0.7094, 0.9109, 0.6835], ["C", "1a", 0.7173, 0.1409, 0.0127], ["C", "1a", 0.8289, 0.829, 0.1785], ["C", "1a", 0.8994, 0.2231, 0.0372], ["C", "1a", 0.9547, 0.2267, 0.1793], ["C", "1a", 0.9374, 0.0531, 0.2896], ["C", "1a", 0.9884, 0.9138, 0.2235], ["O", "1a", 0.0706, 0.1367, 0.7995], ["O", "1a", 0.2046, 0.8127, 0.9785]], "relaxed_in": "r²SCAN+rVV10", "starting_structure": "a measured one from the Crystallography Open Database"}, "ground_state": {"method": "r²SCAN+rVV10", "program": "dft", "energy_above_hull_meV_per_atom": 138, "band_gap_eV": 2.32, "magnetic_order": "none"}, "notes_on_the_results": {"notes": ["The valence bands are as high at the zone-boundary point k = (0, 0, 0.5), to within 0.01 eV.", "The conduction bands are as low at the zone-boundary point k = (0.5, 0, 0), to within 0.01 eV.", "The gap with spin–orbit coupling is HSE06's, less the 0.01 eV that the coupling takes from the gap in r²SCAN on this structure.", "The remaining notes are on the crystal's structure and ground state.", "Its volume ends 7% smaller than in the measured structure from which it began. The calculation leaves out thermal and zero-point expansion."]}, "run_times": {"this_property": ["HSE06 single point with band energies (59 atoms, 24 k-points, bands at 6 k-points): 66 s on 32 vCPUs (Intel Xeon).", "r²SCAN single point, 2 runs (59 atoms): 22 s (24 k-points) and 28 s (90 k-points) on 16 vCPUs.", "r²SCAN single point with band energies, 2 runs (59 atoms, 24 k-points): 20 s (bands at 44 k-points) and 32 s (bands at 92 k-points) on 16 vCPUs (AMD EPYC).", "r²SCAN+SOC single point with band energies (59 atoms, 24 k-points, with a search for the band edges over many further k-points): 2.2 min on 16 vCPUs (AMD EPYC).", "Together these used 98 vCPU-minutes.", "Of these, the runs added for a study of the band edges with spin–orbit coupling (methods run: r²SCAN, r²SCAN+SOC) used 63 vCPU-minutes.", "A calculation may also rest on runs that weren't added for it."]}}